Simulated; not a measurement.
{"formula": "Mn2RhAu6", "space_group": "C2/m", "property": "magnetic moments under pressure", "method": {"name": "r²SCAN, from cells of slightly less and more volume with the shape and atoms relaxed, at 0 K", "program": "dft", "known_error": "In our tests of r²SCAN on three strongly magnetic metals, the net moment's fall with pressure was within 12% of the measured one in two of them, but three times too small in YFe₂, and in 29 crystals whose d ln m/d ln V was 1 or more, another meta-GGA found no magnetic order in half, and typically differed by a factor of two in the rest."}, "notes": ["The values leave out spin–orbit coupling.", "The remaining notes are on the crystal's structure and ground state.", "r²SCAN can give a metal moments that are too large, or that the real one lacks, and can choose the wrong order."], "values": {"log_moment_slope_with_log_volume": 0.32, "hydrostatic_bulk_modulus_GPa": 146}, "structure": {"cell": {"a": 12.483, "b": 3.905, "c": 6.446, "beta": 108.5}, "sites": [["Mn", "4i", 0.4467, 0, 0.6869], ["Rh", "2a", 0, 0, 0], ["Au", "4i", 0.1038, 0, 0.6631], ["Au", "4i", 0.216, 0, 0.3352], ["Au", "4i", 0.3367, 0, -0.0002]], "relaxed_in": "r²SCAN", "starting_structure": "a calculated one from the Alexandria database"}, "ground_state": {"method": "r²SCAN", "program": "dft", "energy_above_hull_meV_per_atom": 12, "magnetic_order": "antiferromagnetic"}, "notes_on_the_results": {"notes": ["With 2% less and more volume (steps of 0.02 in ln V), and the shape and atoms relaxed, in the same magnetic order, the pressure changes by +3.08 and −2.74 GPa, which is a bulk modulus of 146 GPa. Each 1% of volume changes a by 0.36%, b by 0.29% and c by 0.34%, and the angles too.", "The integral of the spin density's size, which is 1.07 μB per atom, changes by −0.65% when squeezed and by +0.63% when stretched, so d ln m/d ln V is 0.32."]}, "run_times": {"this_property": ["r²SCAN relaxation in a fixed cell, 7 runs (18 atoms, 320 k-points, spin-polarised): from 33 s (1 step) to 2.4 min (3 steps) on 16 vCPUs, summing to 8.7 min."]}}